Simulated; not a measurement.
{"formula": "CaP", "space_group": "P-6m2", "property": "orbital make-up of the electronic states", "method": {"name": "r²SCAN, with Löwdin's projections of the states", "program": "our DFT code", "known_error": "In our tests on 61 crystals, our DFT code and VASP agreed within 0.05 eV on a centre and 1 point on a share nine times in ten, but another choice of orbitals often changes a share by 10 to 60% of itself, and typically moves a centre by 0.1 eV, or by 0.3 for an early metal's d and 0.7 for a metal's p."}, "notes": ["Our DFT code projects the states on free atoms' orbitals, made orthogonal by Löwdin's method, and our own script averages over energy, so counts and shares are approximate.", "A shell's centre is the mean energy of the middle 80% of its filled states, over all its element's atoms, and its marks are the means around their 10% and 90% points. Its count includes its share of the bonds, so a formally empty shell has one too.", "Energies are from the valence-band top, and states are counted down to −17 eV. A shell may have gaps between its marks, so its centre is a mean and needn't be a level. Weight in a distant band can pull a mark far out, and the centre too.", "The shares of the highest filled and the lowest empty state are means over any states that are degenerate with them. Those within 0.3 eV can differ, since a flatter band nearby can outweigh that state.", "The rest of the states lies in shells that aren't named, such as most elements' outer s, or in no orbital, as between the atoms. Most metals' empty p shells aren't projected on, so their neighbours' counts and shares take in part of that weight.", "The empty d shell of Ca is projected on for the shares, and not for the counts.", "The d shell of Ca is wide enough to take in part of the neighbours' states, so its weight in the filled states can be too high."], "values": {"filled_shells": {"P 3p": {"electrons_per_atom": 4.5, "centre_eV": -2.41, "lower_mark_eV": -4.7, "upper_mark_eV": -0.9}}, "shares_within_0.3_eV_of_the_valence_band_top_percent": {"P 3p": 77, "Ca 3d": 22, "the rest": 1}, "shares_within_0.3_eV_of_the_conduction_band_bottom_percent": {"Ca 3d": 49, "P 3p": 29, "the rest": 22}, "shares_of_the_highest_filled_state_percent": {"P 3p": 81, "Ca 3d": 18, "the rest": 1}, "shares_of_the_lowest_empty_state_percent": {"P 3p": 41, "Ca 3d": 31, "the rest": 28}}, "structure": {"cell": {"a": 4.469, "c": 5.609}, "sites": [["Ca", "1a", 0, 0, 0], ["Ca", "1d", "1/3", "2/3", 0.5], ["P", "2i", "2/3", "1/3", 0.2093]], "relaxed_in": "r²SCAN", "starting_structure": "a calculated one from the Alexandria database"}, "ground_state": {"method": "r²SCAN", "program": "our DFT code", "energy_above_hull_meV_per_atom": 42, "magnetic_order": "none"}, "notes_on_the_results": {"notes": ["The remaining notes are on the crystal's structure and ground state.", "The crystal lies 42 meV per atom above another structure of this formula, one from the Materials Project in space group P-62m.", "At its size, the gap in r²SCAN is typically 20 to 40% too narrow, by our tests, and can be under half the real one."]}, "run_times": {"this_property": ["Our DFT code, r²SCAN single point with density of states, 2 runs (4 atoms, 320 k-points, 1,960-point k-mesh for the density of states): 12 s each on 4 vCPUs (AMD EPYC).", "Of these, the runs added for the analysis of the shells (methods run: r²SCAN) used 48 vCPU-seconds.", "Of these, the runs added for the analysis of the band edges (methods run: r²SCAN) used 48 vCPU-seconds.", "A calculation may also rest on runs that weren't added for it."]}}